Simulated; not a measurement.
{"fragment": "SiH3F", "formula": "SiH3F", "face": "Ir(100)", "about": "Part of a network of reactions for the thermal atomic layer deposition of Ir on itself. The slab was cut from the crystal at rev-vdW-DF2's lattice (a = 3.859 Å), and is 7.7 Å thick, with its lowest 60% of atoms held. In rev-vdW-DF2 its surface energy is 22% above that of the lowest face that was tried, (111). In rev-vdW-DF2's tests of this slab with Cl, CO and an adatom, a finer k-mesh than the energies' moved an energy of adsorption by up to 0.009 eV (0.5%), a wider cell (where the site was the same) by 0.02 eV (0.9%), and more held layers by 0.06 eV (3.3%), where the percentages are of those energies' mean size. This face is as it was cut. A real clean Ir(100) takes on a denser, nearly hexagonal top layer, which many adsorbates undo, and which wasn't calculated.", "method": "Plane-wave PAW DFT. rev-vdW-DF2 made the structures and vibrations, from starts that learned potentials proposed, and r²SCAN+rVV10, optB88-vdW and RPBE are single points on those structures. optB88-vdW is close kin to rev-vdW-DF2, so their agreement shows little, and RPBE has no dispersion, so it binds large fragments too weakly. A star marks what is adsorbed. Each fragment is alone in its cell on a clean face, where a film that grows is crowded and rough. Energies are electronic, with no zero-point energy unless they say so. The slab is Ir80, with its lowest 48 atoms held, in a cell of 1.19 nm² by 27.5 Å, with a dipole correction. Its k-mesh is 2×2 shifted for structures and 3×3 shifted for energies, which are extrapolated from a Gaussian smearing of 0.2 eV. Each energy had a search for lower electronic states. rev-vdW-DF2's also tested for a magnet, and the other methods have spin only where it found one. Free molecules and solids were relaxed in rev-vdW-DF2 too, in cells and meshes of their own, and each method has one cutoff for them and the slab. Atoms count as bonded within 1.22 times the sum of their covalent radii plus 0.1 Å, and hollows of different stacking aren't told apart. Wavenumbers are with the slab held still, so by the reduced mass the stretch of a bond to one of its atoms is too low, by up to about half where that atom is much the lighter.", "search": "The learned potential PET-MAD relaxed 40 starts, which were made by bringing the free molecule down onto the face, so a form that lies behind a barrier isn't among them. It then tried 16 changes to the lowest. Another learned potential relaxed 96 more starts. DFT relaxed 5 of the proposed structures.", "known_errors": ["Against 9 binding energies of H, O and small molecules on Ru, Rh and Ir, derived from measurements, the mean absolute error was 0.33 eV (29% of the mean size) in rev-vdW-DF2, 0.49 (43%) in r²SCAN+rVV10, 0.33 (29%) in optB88-vdW and 0.29 (25%) in RPBE. In rev-vdW-DF2, all of them were too strong. RPBE's error is mostly that of NH₃ and two alkanes, which it binds too weakly or not at all. In rev-vdW-DF2, 7 differences between them of over 0.2 eV (0.61 on average) were 25% off, and 100% had the right sign. So rev-vdW-DF2 missed our pass mark (0.2 eV and 25%, with differences under 50% off and 85% right in sign). Trends between faces are barely tested. No measured case had a halogen, a precursor or a large ligand, or was on Mo or a compound.", "A random 75 early fragments were searched again, about three times as hard and from another seed. In rev-vdW-DF2 that found a state over 0.1 eV lower (3% of a mean formation energy) in 6 of them, by at most 0.8 eV. The larger ones among them had had about 50 to 65 starts on PET-MAD, where later ones have 112."], "first_starts_that_became_something_else_on_PET-MAD": {"SiHF* + 2 H*": 25, "SiF* + 3 H*": 14}, "outcome": "No minimum was found in which it stays whole. In rev-vdW-DF2 the lowest of its starts relaxed to SiHF* + 2 H*.", "run_times": ["a search for a fragment's poses with the learned potential PET-MAD (85 atoms): 409 s on 16 vCPUs (Intel Xeon).", "relaxations with a learned potential, and not DFT (85 atoms): 27 s on one shared H100.", "rev-vdW-DF2 relaxation of a slab, 6 runs (80 to 85 atoms): 58 to 762 s each on 16 vCPUs (AMD EPYC, Intel Xeon).", "rev-vdW-DF2 single point on a slab, with a search for lower electronic states, 2 runs (80 atoms): 70 to 650 s each on 16 vCPUs (AMD EPYC, Intel Xeon).", "r²SCAN+rVV10 single point on a slab, with a search for lower electronic states (80 atoms): 261 s on 16 vCPUs (AMD EPYC).", "optB88-vdW single point on a slab, with a search for lower electronic states (80 atoms): 65 s on 16 vCPUs (AMD EPYC).", "RPBE single point on a slab, with a search for lower electronic states (80 atoms): 49 s on 16 vCPUs (AMD EPYC)."]}